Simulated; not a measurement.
{"formula": "K3AgNp2Se6", "space_group": "C2/m", "property": "Bader charges", "method": {"name": "r²SCAN+rVV10, with Bader's analysis of the density", "program": "our DFT code", "known_error": "In our tests on over 100 crystals, our DFT code's and VASP's mean charges of an element differed by 0.01 e in the median, and by about 0.3 e at most, in perchlorates, where our DFT code's match a calculation with all the electrons."}, "notes": ["A Bader charge is not an oxidation state: in a salt it's usually smaller, and in an alloy it also counts how the atoms share the space.", "Our own script averages the atoms' charges, and gives any maximum of the density on a bond between two like atoms of a non-metal or metalloid to those atoms.", "The values leave out spin–orbit coupling.", "The remaining notes are on the crystal's structure and ground state.", "A partly filled 5f shell has several states in r²SCAN, and a calculation can end in one that is up to 0.1 eV per atom above the lowest, with another gap and another ranking of the magnetic orders.", "The ground state's moments on neptunium are the spins alone, without the orbital moments that spin–orbit coupling brings. The real moments on neptunium, and their order, may be quite different, or they may vanish.", "r²SCAN puts the filled 5f levels of neptunium too high and the empty ones too low, so the real gap may be much wider than r²SCAN's.", "r²SCAN+rVV10 can choose the wrong magnetic order, or give one to a crystal that really has none."], "structure": {"cell": {"a": 7.246, "b": 12.546, "c": 7.912, "beta": 107.57}, "sites": [["K", "2a", 0, 0, 0], ["K", "4g", 0, 0.3417, 0], ["Ag", "2d", 0, 0.5, 0.5], ["Np", "4h", 0, 0.1675, 0.5], ["Se", "4i", 0.2217, 0, 0.705], ["Se", "8j", 0.2443, 0.3255, 0.7099]], "relaxed_in": "r²SCAN+rVV10", "starting_structure": "a calculated one from the Alexandria database"}, "values": {"mean_charges_e": {"K": 0.79, "Ag": 0.42, "Np": 1.93, "Se": -1.11}, "mean_basin_volumes_Å3": {"K": 21.3, "Ag": 21.6, "Np": 20.4, "Se": 36.1}}, "ground_state": {"method": "r²SCAN+rVV10", "program": "our DFT code", "energy_above_hull_meV_per_atom": 40, "magnetic_order": "antiferromagnetic"}, "run_times": {"this_property": ["Our DFT code, r²SCAN+rVV10 single point with Bader charges (24 atoms, 75 k-points, spin-polarised): 21 min on 16 vCPUs (Intel Xeon)."]}}